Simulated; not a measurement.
{"formula": "SrCaMg2Si2", "space_group": "P-3m1", "property": "electric field gradients and quadrupole couplings", "method": {"name": "r²SCAN", "program": "dft", "known_error": "In our tests on 74 crystals, 83 quadrupole couplings of various elements lay typically 10% from the measured ones, and within 25% four times in five, though small ones can be far off."}, "notes": ["The gradients are for atoms at rest. Vzz is the tensor's principal value of largest size. A coupling is the size of eQVzz/h, for the isotope's tabulated quadrupole moment Q (Stone, IAEA, INDC(NDS)-0833, 2021)."], "caution": "Some of these results are doubtful; see the notes after them.", "structure": {"cell": {"a": 4.642, "c": 7.87}, "sites": [["Sr", "1a", 0, 0, 0], ["Ca", "1b", 0, 0, 0.5], ["Mg", "2d", "1/3", "2/3", 0.301], ["Si", "2d", "1/3", "2/3", 0.7259]], "relaxed_in": "r²SCAN", "starting_structure": "a calculated one from the Alexandria database"}, "values": {"sites": {"Sr": {"Vzz_1e21_V_per_m2": -1.17, "asymmetry": 0.0, "isotope": "87Sr", "quadrupole_coupling_size_MHz": 8.66, "highest_NQR_line_MHz": 1.44}, "Ca": {"Vzz_1e21_V_per_m2": 0.11, "asymmetry": 0.0, "isotope": "43Ca", "quadrupole_coupling_size_MHz": 0.112, "highest_NQR_line_MHz": 0.024}, "Mg": {"Vzz_1e21_V_per_m2": 2.62, "asymmetry": 0.0, "Vzz_axis": "along c", "isotope": "25Mg", "quadrupole_coupling_size_MHz": 12.6, "highest_NQR_line_MHz": 3.79}, "Si": {"Vzz_1e21_V_per_m2": 0.92, "asymmetry": 0.0}}}, "ground_state": {"method": "r²SCAN", "program": "dft", "energy_above_hull_meV_per_atom": 73, "magnetic_order": "none"}, "notes_on_the_results": {"notes": ["At Sr, Ca and Si, a coarser mesh of k-points may change the gradient by up to a quarter, or by 0.04 × 10²¹ V/m² where it is small."]}, "run_times": {"this_property": ["r²SCAN single point with electric field gradients (6 atoms, 3,300 k-points): 7 s on 16 vCPUs (AMD EPYC).", "r²SCAN single point with electric field gradients (6 atoms, 1,536 k-points): 13 s on 4 vCPUs (AMD EPYC).", "Together these used 2.7 vCPU-minutes."]}}